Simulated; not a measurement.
{"conductor": "Ru (hcp)", "boundary": "Σ7 (0001) twist boundary", "disorientation_deg": 21.8, "guest": "F", "series": ["The resistance that guests add to the Σ7 (0001) twist boundary of Ru (hcp)", "The resistance that F adds to conductors' grain boundaries"], "method": "Landauer transmission at zero bias between two semi-infinite perfect crystals, from plane-wave PAW DFT in our DFT code, in r²SCAN, PBEsol and LAK (the meta-GGA of Lebeda, Aschebrock and Kümmel), all on one structure. The junction's potential comes from a slab of 161 atoms, with about 15 Å or more of each crystal, k-points that span 38 Å or more, a Gaussian smearing of 0.1 eV and no search for lower electronic states. Each crystal's potential comes from a bulk run of its own. The plane waves fade out smoothly around 570 eV in r²SCAN, 510 eV in PBEsol and 570 eV in LAK. The conductance per area, G, is averaged over the electrons' energies at 300 K, with the atoms at rest, and is summed over 666 inequivalent k-points in r²SCAN, which the program refined. With G₁ and G₂ the perfect crystals' ballistic conductances, the specific resistance is 1/G − (1/G₁ + 1/G₂)/2, a formula that takes the arriving electrons' directions to be randomised. 1 fΩ m² is 10⁻¹⁵ Ω m². Those sizes and methods are of the cell with 2.26 guests per nm². The clean boundary has the same cutoffs, in its own repeat.", "structure_found_by": "The clean boundary is flat, ordered and at 0 K. 5,149 trials on interatomic potentials, ranked by the learned potential PET-MAD, proposed its forms. r²SCAN relaxed the best in a periodic bicrystal, whose boundaries are about 13 Å apart, and this is the lowest that ended soundly, or the simplest that ties with it. It was then set between two perfect crystals at r²SCAN's lattice, which were held at the offset of that bicrystal's grains, and r²SCAN relaxed the 17 Å between them again, in a slab with about 7 Å or more of each. At 0.75 guests per nm², a learned potential proposed the guest's sites, r²SCAN relaxed 6 of them, and the lowest sound one was taken. Each denser cell starts from that site in a smaller repeat, with no new search, so it needn't be the lowest form at its coverage, and whether it would form wasn't calculated. Every cell was relaxed as a bicrystal with guests at one of its two boundaries, whose grains could part and slide, and then between perfect crystals as the clean one was. The guests are an ordered array, and not a random one. The dilute guest had no moment over 0.1 μB, so no cell has spin.", "tests": "On 15 ordered grain boundaries in 11 conductors, 25 Å of each crystal in the slab changed the resistance by at most 0.5%. Relaxing a region about 10 Å thicker around each of those boundaries changed its resistance by at most 2%. As a second code, SIESTA with TBtrans repeated 200 of our smaller ordered boundaries in PBEsol, on the same structures and by the same formula. Of those, 95 had a guest, and 183 were drawn at random. It gave no result on 2 more. Our DFT code's whole resistance differed from SIESTA's by a median 1.3%, and by at most 20%. In seven null tests, in which the guest was the host's own atom in a shaken supercell, the resistance came within 1.5% of the clean boundary's, and our margin for a real change is twice that. Without the refined run, what the guests add in the main method moved by a median 0.2% of the clean boundary's resistance, and by at most 3%, in 51 cells of 19 cases. A null test at copper's coherent twin was then 3.6% off, so without that run the margin is 7% at a boundary that reflects under a tenth.", "lab_check": "We found no usable measurement of what a known amount of an impurity adds to a boundary's resistance. On elemental metals' clean boundaries this method missed its lab check, as in earlier studies, since real polycrystals resisted up to several times as much.", "the_dilute_site": {"about": "In r²SCAN, PBEsol and RPBE, on r²SCAN's structures, scaled to each method's lattice, at a fixed length and at 0 K. A negative energy favours the boundary over the guest's lowest site in the bulk. In 20 tests, twice the area moved such an energy by about 0.04 eV on average (3 to 6% of the mean size), and by 0.2 eV at most. The lab check above isn't of these energies.", "sort": "in place of Ru", "distance_from_the_boundary's_plane_A": 0.82, "segregation_energy_eV": {"r²SCAN": -1.61, "PBEsol": -1.56, "RPBE": -1.51}}, "by_coverage": [{"guests_per_nm2": 0.75, "guests'_spacing_along_their_rows_and_between_those_A": [12.4, 10.8], "doubts": ["Some of these results are doubtful; see the notes after them."], "results": {"r²SCAN": {"specific_resistance_fOhm_m2": 0.622, "conductance_per_fOhm_m2": 0.8229, "perfect_crystal's_ballistic_conductance_per_fOhm_m2": 1.69, "percent_of_channels_reflected": 51.2, "percent_that_must_reflect_for_want_of_a_channel_at_the_same_wavevector_of_this_cell": 2.0, "program's_estimate_of_the_k_sum's_error_in_the_conductance_percent": 0.7}, "PBEsol": {"specific_resistance_fOhm_m2": 0.622, "conductance_per_fOhm_m2": 0.8208, "perfect_crystal's_ballistic_conductance_per_fOhm_m2": 1.68, "percent_of_channels_reflected": 51.0, "percent_that_must_reflect_for_want_of_a_channel_at_the_same_wavevector_of_this_cell": 2.0, "program's_estimate_of_the_k_sum's_error_in_the_conductance_percent": 0.7}, "LAK": {"specific_resistance_fOhm_m2": 0.628, "conductance_per_fOhm_m2": 0.8209, "perfect_crystal's_ballistic_conductance_per_fOhm_m2": 1.69, "percent_of_channels_reflected": 51.5, "percent_that_must_reflect_for_want_of_a_channel_at_the_same_wavevector_of_this_cell": 2.0, "program's_estimate_of_the_k_sum's_error_in_the_conductance_percent": 0.7}}, "clean_boundary's_specific_resistance_fOhm_m2": {"r²SCAN": 0.627, "PBEsol": 0.625, "LAK": 0.633}, "added_resistance_fOhm_m2": {"r²SCAN": -0.005, "PBEsol": -0.003, "LAK": -0.006}, "added_as_percent_of_the_clean": {"r²SCAN": -1, "PBEsol": -1, "LAK": -1}, "agreement": "The change is within our margin of 3% in every method.", "in_r²SCAN": {"guest's_neighbours_within_1.25_times_its_shortest_bonds_A": {"Ru": [2.08, 2.32, 2.37, 2.68]}, "widening_over_the_clean_boundary_A": 0.0, "grains'_slide_from_the_start_A": 0.2, "largest_change_in_a_distance_under_3.5_A_from_the_start_A": 0.13, "guest's_Bader_charge_e": -0.72}, "notes_on_the_results": {"doubts": ["In r²SCAN and PBEsol and LAK this cell or the clean one lacks the second, refined self-consistent run, so their difference is less sure."]}}, {"guests_per_nm2": 2.26, "guests'_spacing_along_their_rows_and_between_those_A": [7.2, 6.2], "doubts": ["Some of these results are doubtful; see the notes after them."], "results": {"r²SCAN": {"specific_resistance_fOhm_m2": 0.686, "conductance_per_fOhm_m2": 0.7817, "perfect_crystal's_ballistic_conductance_per_fOhm_m2": 1.69, "percent_of_channels_reflected": 53.6, "percent_that_must_reflect_for_want_of_a_channel_at_the_same_wavevector_of_this_cell": 4.0, "program's_estimate_of_the_k_sum's_error_in_the_conductance_percent": 0.6}, "PBEsol": {"specific_resistance_fOhm_m2": 0.686, "conductance_per_fOhm_m2": 0.7796, "perfect_crystal's_ballistic_conductance_per_fOhm_m2": 1.68, "percent_of_channels_reflected": 53.5, "percent_that_must_reflect_for_want_of_a_channel_at_the_same_wavevector_of_this_cell": 4.0, "program's_estimate_of_the_k_sum's_error_in_the_conductance_percent": 0.6}, "LAK": {"specific_resistance_fOhm_m2": 0.692, "conductance_per_fOhm_m2": 0.7797, "perfect_crystal's_ballistic_conductance_per_fOhm_m2": 1.69, "percent_of_channels_reflected": 54.0, "percent_that_must_reflect_for_want_of_a_channel_at_the_same_wavevector_of_this_cell": 4.0, "program's_estimate_of_the_k_sum's_error_in_the_conductance_percent": 0.6}}, "clean_boundary's_specific_resistance_fOhm_m2": {"r²SCAN": 0.627, "PBEsol": 0.625, "LAK": 0.633}, "added_resistance_fOhm_m2": {"r²SCAN": 0.059, "PBEsol": 0.061, "LAK": 0.059}, "added_as_percent_of_the_clean": {"r²SCAN": 9, "PBEsol": 10, "LAK": 9}, "agreement": "All 3 methods with a value have it raise the resistance, by 9% to 10%.", "in_r²SCAN": {"guest's_neighbours_within_1.25_times_its_shortest_bonds_A": {"Ru": [2.09, 2.37, 2.39, 2.78, 2.79]}, "widening_over_the_clean_boundary_A": -0.01, "grains'_slide_from_the_start_A": 0.48, "largest_change_in_a_distance_under_3.5_A_from_the_start_A": 1.14, "guest's_Bader_charge_e": -0.72}, "notes_on_the_results": {"doubts": ["From its start at the searched site the grains slid by 0.5 Å, and neighbours' distances changed by up to 1.1 Å. So the boundary has changed its form, and the added resistance includes that.", "In r²SCAN and PBEsol and LAK this cell or the clean one lacks the second, refined self-consistent run, so their difference is less sure."]}}], "the_boundary": {"about": "In r²SCAN, for the clean boundary in the periodic bicrystal. A bond joins atoms within 3.24 Å. An atom is disturbed if its neighbours lie, as a root mean square, over a tenth of the shortest bond from their places in either grain.", "lattice_constants_A": [2.704, 2.704, 4.262], "energy_J_m2": 1.159, "excess_volume_A3_per_A2": 0.14, "repeat's_area_A2": 44.3, "the_boundary's_plane_is": "no mirror or glide plane", "disturbed_atoms_per_nm2": 31.6, "net_bonds_missing_per_nm2": 6.8, "shortest_distances_A": {"bicrystal": {"Ru–Ru": 2.48}, "bulk": {"Ru–Ru": 2.64}}}, "structure_at_2.26_guests_per_nm2": {"guest's_place_among_the_atoms_between_counted_from_0": 27, "repeat_in_the_plane_A": [[6.1959, -3.5772, 0.0], [6.1959, 3.5772, 0.0]], "lower_crystal": {"fills_the_heights_below_A": 4.337, "vectors_A": [[2.6554, -0.511, 0.0], [-0.8851, 2.5551, 0.0], [0.0, 0.0, 4.2623]], "atoms_A": [["Ru", -3.81, 5.048, 5.403], ["Ru", -2.63, 4.026, 7.534]]}, "atoms_between_A": [["Ru", 8.586, -2.104, 5.419], ["Ru", 7.695, 0.449, 5.417], ["Ru", 6.811, 3.004, 5.411], ["Ru", 5.926, -1.598, 5.424], ["Ru", 5.041, 0.961, 5.402], ["Ru", 10.353, -0.063, 5.407], ["Ru", 3.273, -1.084, 5.403], ["Ru", 8.882, -0.561, 7.552], ["Ru", 6.209, -0.064, 7.549], ["Ru", 7.989, 1.983, 7.547], ["Ru", 4.454, -2.115, 7.554], ["Ru", 7.113, -2.62, 7.551], ["Ru", 3.571, 0.451, 7.558], ["Ru", 5.336, 2.497, 7.553], ["Ru", 7.662, 0.454, 9.64], ["Ru", 5.031, 0.967, 9.643], ["Ru", 6.809, 3.017, 9.655], ["Ru", 8.616, -2.076, 9.65], ["Ru", 3.273, -1.083, 9.656], ["Ru", 5.932, -1.627, 9.669], ["Ru", 10.359, -0.078, 9.679], ["Ru", 8.07, 1.95, 11.735], ["Ru", 7.177, -2.555, 11.753], ["Ru", 6.193, -0.138, 11.759], ["Ru", 8.809, -0.53, 11.78], ["Ru", 4.429, -1.986, 11.786], ["Ru", 3.449, 0.364, 11.834], ["F", 5.714, 2.162, 12.065], ["Ru", 4.642, -0.213, 14.032], ["Ru", 9.01, -1.722, 14.055], ["Ru", 7.298, 0.312, 14.051], ["Ru", 9.859, 0.775, 14.062], ["Ru", 1.932, -0.651, 14.068], ["Ru", 6.331, -2.225, 14.08], ["Ru", 5.479, 2.354, 14.133], ["Ru", 5.774, 0.822, 16.156], ["Ru", 0.456, -0.18, 16.155], ["Ru", 10.184, -0.711, 16.158], ["Ru", 8.428, 1.357, 16.171], ["Ru", 7.534, -1.214, 16.171], ["Ru", 4.869, -1.722, 16.185], ["Ru", 3.126, 0.316, 16.189], ["Ru", 9.013, -1.726, 18.286], ["Ru", 4.592, -0.188, 18.293], ["Ru", 1.931, -0.697, 18.296], ["Ru", 7.246, 0.324, 18.286], ["Ru", 9.897, 0.827, 18.294], ["Ru", 6.354, -2.234, 18.294], ["Ru", 5.475, 2.363, 18.306], ["Ru", 10.191, -0.701, 20.428], ["Ru", 8.424, 1.342, 20.433], ["Ru", 0.458, -0.189, 20.424], ["Ru", 4.882, -1.722, 20.434], ["Ru", 3.112, 0.322, 20.438], ["Ru", 7.538, -1.211, 20.429], ["Ru", 5.77, 0.83, 20.429]], "upper_crystal": {"fills_the_heights_above_A": 21.497, "vectors_A": [[2.6554, 0.511, 0.0], [-1.7702, 2.0441, 0.0], [0.0, 0.0, 4.2623]], "atoms_A": [["Ru", -2.198, 6.453, 16.169], ["Ru", -0.723, 5.942, 18.301]]}}, "run_times": ["r²SCAN relaxation between two leads, in our DFT code (105 atoms): 12 s on one H200.", "r²SCAN relaxation of a bicrystal and its third vector, in our DFT code, 4 runs (84 to 252 atoms): 39 to 515 s each on 32 vCPUs (AMD EPYC, AMD EPYC 9755).", "r²SCAN relaxation between two leads, in our DFT code (315 atoms): 85 s on one H100.", "r²SCAN transmission in our DFT code, 3 runs (161 to 483 atoms): 98 to 2,560 s each on one H100.", "PBEsol transmission in our DFT code, 3 runs (161 to 483 atoms): 86 to 2,038 s each on one H100.", "LAK transmission in our DFT code, 3 runs (161 to 483 atoms): 118 to 2,716 s each on one H100.", "r²SCAN relaxation between two leads, in our DFT code (105 atoms): 419 s on 32 vCPUs (AMD EPYC 9755)."]}